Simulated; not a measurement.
{"defect": "one of the stack's own Ge–Ge bonds", "passivant": "H", "place": "1.1 Å into the Ge from interface 2, Ge(001) under nitrided GeO₂", "stack": "nitrided GeO₂ on Ge(001)", "series": ["the passivants of one bond (at Ge5–Ge6, one of the stack's own Ge–Ge bonds) in a stack of nitrided GeO₂ on Ge(001), by the passivant"], "model": "The clean cell has 193 atoms and is 11.4 × 11.4 Å in the plane. It repeats 17 Å of Ge and 11 Å of amorphous GeO₂, with no vacuum. In the plane the Ge has r²SCAN's lattice constant (a = 5.677 Å). The film is one small, fully bonded network of about 3.6 g/cm³, which stands in for the glass. It has five N atoms near interface 1 and three near interface 2, but its band edges and permittivity are taken as the pure oxide's. The channel's atoms with one, two and three bonds to O or N number 1, 7 and 0 at interface 1, and 4, 3 and 1 at interface 2. The cell is one of 48 networks that were annealed by switching bonds under a model of springs, with four H atoms on chosen sorts of site. The learned potential PET-MAD relaxed the lowest, and r²SCAN chose among eight for a low energy, a clean gap, a small field in the channel and a usual density. The cell was aged until 47 anneals and pushes with PET-MAD proposed nothing that r²SCAN put 0.01 eV lower. r²SCAN then relaxed its atoms and its period. A real interface has many local structures, and this is only one.", "method": "Plane-wave PAW DFT in our DFT code, with waves that fade out about a cutoff of 510 eV and end at 561, the one k-point (¼, ¼, ¼) and 0.01 eV of Gaussian smearing. The meta-GGA r²SCAN and the screened hybrid HSE06 each relaxed all the atoms, at a fixed lattice. The learned potential PET-MAD, which knows no charge, relaxed 44 starts of the bare defect and 116 with the passivant, and proposed their forms. Rough neutral single points, and then the relaxed states' orbitals, suggested which charges could be stable with the Fermi level between about -1.6 and 1.8 eV on HSE06's scale below. No charge past ±4 was tried, nor past ±2 in a cell that differs from the clean one only by an O atom or an added H. r²SCAN relaxed the likeliest forms, and any that were built by rule, with the charge +2, +1 or 0 when bare and +1, 0 or −1 with the passivant. In each charge that the bare defect or the passivated one held, it also relaxed any new form among the lowest two that another learned potential found from those forms and 32 or more distortions. For the bare and the passivated defect that search had two rounds, whose starts and forms are counted together, repeats included. The second had more and other distortions, and handed up to twice as many forms to r²SCAN. HSE06 relaxed the lowest of them, and further starts. Each charge's lowest state was then solved again with a free spin and a search for lower electronic states. A charge counts only if it stays at the defect, and its periodic images are removed by this study's own solution of Komsa and Pasquarello's model for layered dielectrics. The single points are only of the charges that HSE06 holds. So small a cell can't show a shallow level. A layer's band edges are calculated apart, in the same functional on a k-mesh, and lined up by the potential at its inner atoms. They are the bulk material's, and lack a thin layer's confinement, though a monolayer's are those of the lone sheet. A crystal's have r²SCAN's shift from spin–orbit coupling, which nothing else has, and a glass's lie in the tails of its bands. No energy has vibrations or temperature.", "known_errors": "Against 10 measured activation energies of H₂'s reaction with dangling bonds and of the H's loss, with zero-point terms, HSE06 was 0.35 eV off on average (16% of their size). That missed our marks, but beat predicting no change between like cases. The others' mean misses were: HISS 0.36 eV (17%), r²SCAN 0.39 eV (18%). At the Si and Ge of a channel, its barriers counted from H₂ in the gas were on average 0.33 eV too low (21%), and its energies to free an H atom 0.48 eV too high (18%). Some of the measured barriers count from H₂ dissolved in the oxide, which could move that first error by 0.1 eV (6%) either way. Those are all in Si, SiGe, SiC or SiO₂, and no other material's, passivant's or step's energy was checked. r²SCAN's anharmonic X–H stretches were on average 2.6% from 12 measured ones, some of them on free surfaces. That failed our check, as it did no better between like cases than predicting no change. Against 10 measured levels of dangling bonds at Si and SiC under SiO₂, HSE06 was 0.58 eV off on average (28% of the gap). That failed our check, as it did no better between like cases than predicting no change. On Si its +1/0 levels were on average 0.31 eV too low (28%), and its 0/−1 levels 0.13 eV too high (12%). On SiC those of a C adatom over a second-layer C, which may not be the measured centre, were 2.01 eV too high (62%). Against 46 measured levels of main-group defects in bulk crystals, placed in the middle of such stacks' channels, HSE06 gave a value for 43, and was 0.13 eV off on average (7% of the gap). That missed our marks, but beat predicting no change between like cases. Against 24 measured levels of transition metals placed likewise, HSE06 was 0.18 eV off on average (13% of the gap). That passed our check. Against 9 measured levels in insulators, which are less surely assigned, HSE06 gave a value for 7, and was 0.54 eV off on average (8% of the insulator's calculated gap), mostly too low. That missed our marks, but beat predicting no change between like cases. Against 36 measured valence offsets at insulators, HSE06 was 0.73 eV off on average (36% of their size), mostly too low. That missed our marks, but beat predicting no change between like cases. HSE06's isotropic hyperfine couplings were a median of 22% from 9 measured ones. That missed our marks, but beat predicting no change between like cases. A 4×4 k-mesh moved r²SCAN's formation energies of seven defects by up to 0.03 eV (about 1%) in a stack on Si that is 12 Å wide, and a Si vacancy's by 0.18 eV (about 5%) in one of 11 Å. The search for forms had one round unless the method says two, and it can miss a lower one, above all in a glass. After one round, a harder search put some charge over 0.1 eV lower in r²SCAN in 18 of 70 random defects, by 0.55 eV on average (19% of those formation energies) and up to 1.3. After two, a third round did so in 8 of 50 others, by 0.47 eV on average (23% of those formation energies) and up to 1.0. A state with fewer than two unpaired electrons had our DFT code's light search for lower electronic states, and its standard one lowered none of 180 such states. In 139 defects, VASP's r²SCAN levels on the same structures differed by 0.02 eV on average (0.8% of the first layer's HSE06 gap). In 73 cases drawn at random, a wider search from another seed found a passivated form over 0.1 eV lower in r²SCAN for 21, by up to 3.44 eV (74% of its binding energy). In 69 cases, VASP's r²SCAN binding energy on the same structures differed by 0.03 eV on average (0.5%).", "notes": ["In HSE06's charge +1 the passivant has left the defect's own atoms, and bonds to N106.", "In HSE06's charge 0 the passivant has left the defect's own atoms, and bonds to O174.", "In HSE06's charge −1 the passivant has left the defect's own atoms, and bonds to O174.", "In HSE06's charge 0 and −1 the named bond is still whole, and another has broken.", "The lone interstitial: In HSE06's charge +1 it brings the new bonds Ge37–H194 and Ge45–H194. In HSE06's charge −1 it brings the new bond Ge62–H194.", "Bare: In HSE06's charge +1 the defect's rebonding has left Ge3 short of a bond, about 4 Å away and 0.8 Å into the Ge from interface 2, Ge(001) under nitrided GeO₂. In charge +1 an unpaired electron is centred there. A carrier on such an atom counts as staying at the defect, but the place given and the model of the images don't follow it there. ", "Bare: At a level outside the gap of Ge, one of the two charges would in time give its carrier to those bands. It stays at the defect here, since this thin cell's gap is wider or its own atoms hold it.", "With the passivant: In charge −1 it lies 0.0 Å into the Ge from interface 2, Ge(001) under nitrided GeO₂."], "conventions": "Edges, levels and orbitals count from each functional's own valence edge of Ge, where that layer comes nearest to the bare defect, though a lone interstitial inside that layer counts from the edge at its own place. A built-in field makes that edge vary with depth, which moves any energy that changes the charge. A binding energy is what it takes to remove the passivant, and a reaction energy is negative where passivation gives energy off. An energy at an edge or at mid-gap has the Fermi level there in Ge, and each defect in its lowest held charge. Atoms keep their numbers in the clean stack, added ones follow those, and z runs across the layers. Each near atom is at its periodic image nearest the defect, so a bond may cross the cell's edge. An IAO charge is an atom's charge in our DFT code's intrinsic atomic orbitals.", "band_edges_eV": {"HSE06": {"Ge": {"valence": 0.0, "conduction": 0.67}, "amorphous GeO₂": {"valence": -3.35, "conduction": 1.84}}, "HISS": {"Ge": {"valence": 0.0, "conduction": 0.93}, "amorphous GeO₂": {"valence": -3.85, "conduction": 2.43}}, "TASK": {"Ge": {"valence": 0.0, "conduction": 0.73}, "amorphous GeO₂": {"valence": -2.94, "conduction": 2.29}}, "r²SCAN": {"Ge": {"valence": 0.0, "conduction": 0.26}, "amorphous GeO₂": {"valence": -2.65, "conduction": 1.29}}, "G₀W₀ from HSE06, in the bulk crystal, on HSE06's scale, with no like correction to the defect's levels": {"known_error": "G₀W₀'s edges aren't shown to be better than the hybrids'.", "Ge": {"valence": -0.51, "conduction": 0.27}}}, "binding_energy_eV": {"against a free H atom": {"with both in charge +1": {"HSE06": 3.77, "HISS": 3.9, "r²SCAN": 3.7}, "with both in charge 0": {"HSE06": 1.9, "HISS": 1.93, "r²SCAN": 1.99}, "at the valence edge": {"HSE06": 2.5, "HISS": 2.64, "r²SCAN": 2.36}, "at mid-gap": {"HSE06": 2.17, "HISS": 2.17, "r²SCAN": 2.22}, "at the conduction edge": {"HSE06": 2.21, "HISS": 2.23, "r²SCAN": 2.12}}, "against interstitial H, as found at one place 7.2 Å into the Ge": {"at the valence edge, where HSE06 gives that the charge +1": {"HSE06": 1.46, "r²SCAN": 1.36}, "at mid-gap, where HSE06 gives that the charge +1": {"HSE06": 1.46, "r²SCAN": 1.36}, "at the conduction edge, where HSE06 gives that the charge −1": {"HSE06": 1.2, "r²SCAN": 1.21}}}, "reaction_energy_at_mid-gap_eV": {"exchanging atoms with H₂ molecules": {"HSE06": 0.1, "HISS": 0.09, "r²SCAN": 0.11}}, "effect on the gap of Ge": {"bare, it is neutral across the gap; with the passivant, it has a deep level in the gap": ["HSE06", "HISS", "TASK", "r²SCAN"]}, "lowest_held_charges_as_the_Fermi_level_rises_through_that_gap": {"bare": {"HSE06": ["0"], "HISS": ["0"], "TASK": ["0"], "r²SCAN": ["0"]}, "passivated": {"HSE06": ["+1", "−1"], "HISS": ["+1", "−1"], "TASK": ["+1", "−1"], "r²SCAN": ["+1", "−1"]}}, "charge_transition_levels_eV": {"bare": {"+2/+1, which are never the lowest together in HSE06": {"HSE06": 0.11, "HISS": 0.2, "TASK": -0.14, "r²SCAN": -0.11}, "+2/0": {"HSE06": -0.58, "HISS": -0.53, "TASK": -0.94, "r²SCAN": -0.72}, "+1/0, which are never the lowest together in HSE06": {"HSE06": -1.27, "HISS": -1.26, "TASK": -1.75, "r²SCAN": -1.34}}, "passivated": {"+1/0, which are never the lowest together in HSE06": {"HSE06": 0.6, "HISS": 0.71, "TASK": 0.29, "r²SCAN": 0.37}, "+1/−1": {"HSE06": 0.48, "HISS": 0.67, "TASK": 0.25, "r²SCAN": 0.25}, "0/−1, which are never the lowest together in HSE06": {"HSE06": 0.35, "HISS": 0.63, "TASK": 0.21, "r²SCAN": 0.13}}}, "agreement_of_the_functionals": {"spread_of_the_binding_energy_at_mid-gap": "0.05 eV, or 2% of HSE06's binding energy", "all_give_the_reaction_with_the_elements_one_sign": true}, "bare_at_mid-gap_in_HSE06": [{"charge": "0", "net_spin_moment_mu_B": 0, "atoms": [{"atom": "Ge5", "bonds_angstrom": {"N106": 1.846, "Ge13": 2.414, "Ge14": 2.431, "Ge6": 2.476}, "bond_angles_degrees": [96.0, 101.2, 109.3, 111.1, 115.1, 121.6], "iao_charge": 0.37, "iao_charge_in_the_clean_stack": 0.37}, {"atom": "Ge6", "bonds_angstrom": {"O174": 1.812, "Ge9": 2.429, "Ge16": 2.474, "Ge5": 2.476}, "bond_angles_degrees": [95.6, 102.6, 109.6, 110.5, 110.6, 126.0], "iao_charge": 0.47, "iao_charge_in_the_clean_stack": 0.47}], "distances_across_the_defect_angstrom": {"Ge5–Ge6": 2.48}, "largest_move_of_a_host_atom_angstrom": {"within 5 Å": 0.01, "beyond": 0.0}, "included_correction_for_periodic_images_eV": 0.0}], "passivated_in_HSE06": [{"charge": "+1", "net_spin_moment_mu_B": 0, "atoms": [{"atom": "H194", "bonds_angstrom": {"N106": 1.026}, "iao_charge": 0.33}, {"atom": "Ge5", "bonds_angstrom": {"N106": 2.014, "Ge13": 2.417, "Ge14": 2.432, "Ge6": 2.479}, "bond_angles_degrees": [93.4, 100.3, 102.9, 112.9, 117.5, 127.5], "iao_charge": 0.28, "iao_charge_in_the_clean_stack": 0.37}, {"atom": "Ge6", "bonds_angstrom": {"O174": 1.823, "Ge9": 2.425, "Ge16": 2.465, "Ge5": 2.479}, "bond_angles_degrees": [95.8, 101.4, 109.2, 109.8, 112.3, 125.4], "iao_charge": 0.46, "iao_charge_in_the_clean_stack": 0.47}], "distances_across_the_defect_angstrom": {"Ge5–Ge6": 2.48}, "new_bonds_angstrom": {"N106–H194": 1.03}, "largest_move_of_a_host_atom_angstrom": {"within 5 Å": 0.86, "beyond": 0.09}, "included_correction_for_periodic_images_eV": 0.09, "near_atoms_angstrom": {"O174": [0.5, 0.2, -0.86], "Ge6": [0.31, 0.35, 0.95], "Ge134": [-0.71, -0.43, -1.94], "Ge5": [-1.54, -1.28, 1.14], "N106": [-2.12, -1.04, -0.77], "H194": [-2.65, -0.17, -0.7], "Ge9": [2.27, -0.53, 2.06], "Ge16": [-0.64, 2.3, 2.12], "N107": [-1.48, 0.96, -2.73], "O160": [-0.22, -1.81, -2.88], "Ge112": [-0.99, 2.67, -2.36], "O149": [2.28, 2.96, 0.05], "O138": [0.75, 2.67, -2.52], "Ge14": [-0.45, -3.22, 2.13], "Ge13": [-3.48, -0.38, 2.29], "Ge133": [2.01, 3.43, -1.62], "Ge119": [-3.39, -2.29, -1.41], "Ge21": [-2.04, 1.04, 3.68], "O166": [-3.68, -3.18, 0.04], "O179": [4.29, 0.3, -2.92], "O165": [3.55, 3.07, -2.32]}}, {"charge": "0", "net_spin_moment_mu_B": 1, "atoms": [{"atom": "H194", "bonds_angstrom": {"O174": 0.972}, "iao_charge": 0.39}, {"atom": "Ge5", "bonds_angstrom": {"N106": 1.861, "Ge13": 2.448, "Ge14": 2.452, "Ge6": 2.5}, "bond_angles_degrees": [103.9, 104.6, 109.2, 109.2, 112.4, 116.8], "iao_charge": 0.4, "iao_charge_in_the_clean_stack": 0.37}, {"atom": "Ge6", "bonds_angstrom": {"Ge16": 2.432, "Ge9": 2.433, "Ge5": 2.5}, "bond_angles_degrees": [103.6, 105.8, 112.1], "iao_charge": 0.06, "iao_charge_in_the_clean_stack": 0.47}, {"atom": "O174", "bonds_angstrom": {"H194": 0.972, "Ge134": 1.756}, "bond_angles_degrees": [108.1], "iao_charge": -0.78, "iao_charge_in_the_clean_stack": -0.81}], "distances_across_the_defect_angstrom": {"Ge5–Ge6": 2.5}, "new_bonds_angstrom": {"O174–H194": 0.97}, "broken_bonds_angstrom": {"Ge6–O174": 2.72}, "largest_move_of_a_host_atom_angstrom": {"within 5 Å": 0.93, "beyond": 0.51}, "hirshfeld_spins": {"Ge6": 0.45, "Ge16": 0.07}, "hyperfine_couplings_MHz": [{"atom": "Ge6", "isotope": "Ge-73", "isotropic": -223.7, "principal_values": [-269.8, -201.2, -200.2]}, {"atom": "O174", "isotope": "O-17", "isotropic": -38.6, "principal_values": [-59.5, -28.3, -28.0]}, {"atom": "Ge21", "isotope": "Ge-73", "isotropic": -24.0, "principal_values": [-27.2, -22.8, -22.1]}, {"atom": "Ge5", "isotope": "Ge-73", "isotropic": -16.2, "principal_values": [-20.0, -14.4, -14.3]}], "localised_orbitals": [{"eV": -0.29, "spin": "up", "filling": 1.0, "share_on_the_near_atoms": 0.54, "largest_shares": {"Ge6": 0.27, "Ge16": 0.05, "O174": 0.04, "Ge21": 0.04}}, {"eV": 0.79, "spin": "down", "filling": 0.0, "share_on_the_near_atoms": 0.47, "largest_shares": {"Ge6": 0.21, "Ge16": 0.05, "Ge5": 0.04, "Ge9": 0.03}}], "included_correction_for_periodic_images_eV": 0.0}, {"charge": "−1", "net_spin_moment_mu_B": 0, "atoms": [{"atom": "H194", "bonds_angstrom": {"O174": 0.965}, "iao_charge": 0.39}, {"atom": "Ge5", "bonds_angstrom": {"N106": 1.881, "Ge14": 2.47, "Ge13": 2.472, "Ge6": 2.541}, "bond_angles_degrees": [101.7, 104.5, 110.9, 111.6, 113.6, 114.9], "iao_charge": 0.36, "iao_charge_in_the_clean_stack": 0.37}, {"atom": "Ge6", "bonds_angstrom": {"Ge16": 2.46, "Ge9": 2.475, "Ge5": 2.541}, "bond_angles_degrees": [94.9, 96.6, 102.0], "iao_charge": -0.14, "iao_charge_in_the_clean_stack": 0.47}, {"atom": "O174", "bonds_angstrom": {"H194": 0.965, "Ge134": 1.747}, "bond_angles_degrees": [109.0], "iao_charge": -0.79, "iao_charge_in_the_clean_stack": -0.81}], "distances_across_the_defect_angstrom": {"Ge5–Ge6": 2.54}, "new_bonds_angstrom": {"O174–H194": 0.97}, "broken_bonds_angstrom": {"Ge6–O174": 2.96}, "largest_move_of_a_host_atom_angstrom": {"within 5 Å": 1.39, "beyond": 0.65}, "localised_orbitals": [{"eV": -0.09, "spin": "both", "filling": 1.0, "share_on_the_near_atoms": 0.68, "largest_shares": {"Ge6": 0.3, "Ge16": 0.06, "Ge5": 0.06, "Ge9": 0.06}}], "included_correction_for_periodic_images_eV": 0.02}], "hydrogen's_vibrations_in_r²SCAN": {"charge": "+1", "stretches_with_only_that_bond's_atoms_moving_per_cm": [{"bond": "N106–H194", "length_angstrom": 1.029, "with_H": {"harmonic": 3317, "anharmonic_fundamental": 3152}, "with_D": {"harmonic": 2424, "anharmonic_fundamental": 2335}}], "harmonic_modes_of_its_H_with_all_other_atoms_held_per_cm": [1023, 1125, 3208], "their_zero_point_energy_eV": {"H": 0.332, "D": 0.235}}, "higher_forms_with_the_passivant": {"charge +1": {"HSE06": [{"eV_higher": 0.09, "net_spin_moment_mu_B": 0, "new_bonds_angstrom": {"O174–H194": 1.01}}], "r²SCAN": [{"eV_higher": 0.11, "net_spin_moment_mu_B": 0, "new_bonds_angstrom": {"O174–H194": 1.02}}, {"eV_higher": 0.46, "net_spin_moment_mu_B": 0, "new_bonds_angstrom": {"O149–H194": 0.97}}, {"eV_higher": 0.68, "net_spin_moment_mu_B": 0, "new_bonds_angstrom": {"Ge5–H194": 1.68, "Ge6–H194": 1.73}, "broken_bonds_angstrom": {"Ge5–Ge6": 3.33}}, {"eV_higher": 0.71, "net_spin_moment_mu_B": 0, "new_bonds_angstrom": {"Ge5–H194": 1.57, "Ge6–O149": 2.06}, "broken_bonds_angstrom": {"Ge5–Ge6": 3.67}}, {"eV_higher": 0.86, "net_spin_moment_mu_B": 0, "new_bonds_angstrom": {"O166–H194": 0.98}}, {"eV_higher": 0.97, "net_spin_moment_mu_B": 0, "new_bonds_angstrom": {"Ge6–H194": 1.72, "Ge16–H194": 1.69}, "broken_bonds_angstrom": {"Ge6–Ge16": 3.16}}]}, "charge 0": {"r²SCAN": [{"eV_higher": 0.83, "net_spin_moment_mu_B": 1, "new_bonds_angstrom": {"Ge6–H194": 1.52}, "broken_bonds_angstrom": {"Ge6–Ge16": 3.09}}, {"eV_higher": 0.88, "net_spin_moment_mu_B": 1, "new_bonds_angstrom": {"Ge6–H194": 1.67, "Ge16–H194": 1.77}, "broken_bonds_angstrom": {"Ge6–Ge16": 3.21}}]}, "charge −1": {"r²SCAN": [{"eV_higher": 0.86, "net_spin_moment_mu_B": 0, "new_bonds_angstrom": {"Ge6–H194": 1.52}}, {"eV_higher": 1.08, "net_spin_moment_mu_B": 0, "new_bonds_angstrom": {"Ge5–H194": 1.54}, "broken_bonds_angstrom": {"Ge5–Ge6": 3.82}}]}}, "run_times": ["r²SCAN relaxation in our DFT code, 62 runs (193 to 194 atoms): 101 to 1,878 s each on 16 vCPUs (AMD EPYC, AMD EPYC 9755, AMD EPYC 9R45, Intel Xeon, Intel Xeon 6975P-C).", "search of the defect's forms with the learned potential PET-MAD, 6 runs (193 to 194 atoms): 207 to 843 s each on 16 vCPUs (AMD EPYC, Intel Xeon).", "r²SCAN single point with a search for lower states in our DFT code, 8 runs (193 to 194 atoms): 179 to 616 s each on 16 vCPUs (AMD EPYC, Intel Xeon, Intel Xeon 6975P-C).", "r²SCAN rough single points on the proposed forms in our DFT code, 14 runs (193 to 194 atoms): 44 to 400 s each on 16 vCPUs (AMD EPYC, AMD EPYC 9755, AMD EPYC 9R45, Intel Xeon, Intel Xeon 6975P-C).", "relaxations with a learned potential, and not DFT, 18 runs (193 to 194 atoms): 4 to 14 s each on one shared H100.", "HSE06 relaxation in our DFT code, 11 runs (193 to 194 atoms): 239 to 1,762 s each on 32 vCPUs (AMD EPYC, AMD EPYC 9755, Intel Xeon).", "HSE06 single point with a search for lower states in our DFT code, 4 runs (193 to 194 atoms): 42 to 45 s each on one H100.", "HSE06 single point with a search for lower states in our DFT code, 6 runs (193 to 194 atoms): 692 to 5,745 s each on 32 vCPUs (AMD EPYC, AMD EPYC 9755, Intel Xeon).", "HISS single point with a search for lower states in our DFT code, 3 runs (193 atoms): 917 to 1,705 s each on 32 vCPUs (AMD EPYC, Intel Xeon).", "HISS single point with a search for lower states in our DFT code, 4 runs (193 to 194 atoms): 59 to 75 s each on one H100.", "TASK single point with a search for lower states in our DFT code, 4 runs (193 atoms): 161 to 429 s each on 16 vCPUs (AMD EPYC, Intel Xeon).", "r²SCAN single point with a search for lower states in our DFT code, 4 runs (194 atoms): 13 to 16 s each on one H100.", "r²SCAN relaxation in our DFT code, 7 runs (193 to 194 atoms): 15 to 31 s each on one H100.", "HSE06 relaxation in our DFT code, 4 runs (194 atoms): 18 to 30 s each on one H100.", "TASK single point with a search for lower states in our DFT code, 3 runs (194 atoms): 16 to 17 s each on one H100.", "r²SCAN displacements of hydrogen in our DFT code (194 atoms): 1,180 s on 16 vCPUs (Intel Xeon)."]}